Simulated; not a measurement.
{"formula": "Ag2GeS3", "space_group": "Cmc2_1", "property": "point defect", "of": {"defect": "Ce on Ag's site"}, "method": {"name": "r²SCAN supercell at one k-point, searched from several starting structures in PBEsol, corrected for its size, and set against HSE06's band edges", "program": "VASP 6.6.1, with our DFT code for the band edges and the permittivity, and pydefect 0.10.1 for the correction", "known_error": "Levels of a 4f shell weren't checked against measurement, but in r²SCAN Eu's lay 1.1 and 2.9 eV nearer the valence band, in two crystals, than an empirical model of spectra puts them; formation energies were 0.5 eV off for Schottky and Frenkel pairs, nearly all in halides, and a like calculation of neutral oxygen vacancies was 0.8 eV off."}, "notes": ["Charges from +3 to −1 were calculated, in a supercell of 48 atoms whose images lie 9.5 Å apart. There, at one mean-value k-point, away from Γ, VASP relaxed 17 defect structures with PBEsol, and then, with r²SCAN, the best at each charge that the defect held. A relaxation stops, often at its first step in the second functional, once it is predicted to gain under 4 meV more in the first or 8 meV in the second, and that gain is counted. One that runs out of steps may have up to 50 meV left. The size correction (after Kumagai and Oba) uses a static permittivity of 9.7 to 11.6 by axis.", "The remaining notes are on the crystal's structure and ground state.", "r²SCAN puts Cu's and Ag's filled d levels too high, so such a compound's gap is typically 0.6 to 1.1 eV too narrow, and can close."], "caution": "Some of these results are doubtful; see the notes after them.", "values": {"stable_charges": null, "transition_levels": null, "formation_energy_with_fermi_level_at_valence_band_top_eV": null, "formation_energy_with_fermi_level_in_mid_gap_eV": null}, "structure": {"cell": {"a": 11.814, "b": 7.04, "c": 6.451}, "sites": [["Ag", "8b", 0.1549, 0.1475, 0], ["Ge", "4a", 0, 0.3407, 0.4713], ["S", "4a", 0, 0.3592, 0.8348], ["S", "8b", 0.1565, 0.1956, 0.3889]], "relaxed_in": "r²SCAN", "starting_structure": "a calculated one from the Materials Project"}, "ground_state": {"method": "r²SCAN", "program": "our DFT code", "energy_above_hull_meV_per_atom": 5, "magnetic_order": "none"}, "notes_on_the_results": {"notes": ["The band edges are HSE06's, by our DFT code, 1.6 eV apart. Aligned by the mean electrostatic potential, HSE06's valence-band top lies 0.50 eV below r²SCAN's, and its conduction-band bottom 0.21 eV above r²SCAN's, whose gap is 0.93 eV with the supercell's settings. Unless it is said below, a deep level stays put while those edges move, so its depth changes by that edge's shift.", "The defect's levels aren't settled, since at a charge of 0 and −1 the whole cell rearranged. Started from the same rearrangement, the perfect supercell gains nothing that matters in PBEsol, so the rearrangement is the defect's own, and reaches too far for this cell.", "The study goes on without counting those runs of the defect, so none of the numbers below is settled. That leaves no calculated state at a charge of 0 and −1, though one there may be stable. It may lie far lower, so any formation energy below may be far too high, and any charge beyond those that were calculated is a guess. As the Fermi level rises through the gap, the defect's charge goes from +2 to +1, then 0. (+2/+1) lies 1.55 eV above the valence-band top and 0.08 eV below the conduction-band bottom. (+1/0) isn't settled: at a charge of 0, a state that holds its electron may be missing. It isn't known whether the defect can turn negative.", "At a charge of +2, with one unpaired electron and 96% of the atoms' spin on one Ce, it has 5 S at 2.73 to 3.02 Å, where Ag had 4 S at 2.52 to 2.59 Å, and lies 0.6 Å off the site. At a charge of +1, it has 5 S at 2.62 to 2.91 Å, where Ag had 4 S at 2.52 to 2.59 Å, and lies 0.7 Å off the site.", "Formation energy, not settled: 1.65 eV with the Fermi level in mid-gap (0.01 eV at the valence-band top and 3.17 eV or less at the conduction-band bottom), under the conditions of growth that favour the defect most, with chemical potentials, counted from the elements at 0 K, of −5.41 eV for Ce and 0.00 eV for Ag, in equilibrium with elemental Ag, solid GeS₂ from the Materials Project and solid Ce₃AgGeS₇ from the Materials Project.", "At a charge of −1 at least one starting structure didn't settle, or rearranged the whole cell, and is left out. Where Ce has a partly filled d or f shell, its levels are less sure, since r²SCAN misplaces such a shell. Spin–orbit coupling is left out, though it is strong in the f shell of Ce. Not every starting structure settled in the search for a distortion that traps an electron at a charge of +1, so a lower state at a charge of 0 may have been missed.", "These further numbers aren't settled. States at a charge of 0 and −1 aren't counted, since the whole cell rearranged. If they are counted, then by r²SCAN's own states, at +3, +2, +1, 0 and −1, the metastable (+1/0) lies 0.49 eV above the valence-band top, (+2/0) lies 0.61 eV below the conduction-band bottom and the uncounted state at a charge of −1 misses being stable by 0.33 eV.", "Places off the site weren't searched at a charge of +3, and so small an ion may lie lower at one. Only the nearest neighbours are listed, so longer bonds may be left out.", "The remaining notes are on the crystal's structure and ground state.", "The crystal lies 5 meV per atom above another structure of this formula, one from our own calculations in space group Cc."]}, "run_times": {"this_property": ["Our DFT code, r²SCAN single point (12 atoms, 36 k-points): 9 s on 4 vCPUs (AMD EPYC).", "Our DFT code, HSE06 single point with band energies (12 atoms, 64 k-points, bands at 1 k-point): 72 s on 16 vCPUs (AMD EPYC).", "Our DFT code, r²SCAN single point with band energies (12 atoms, 105 k-points, bands at 4 k-points): 18 s on 4 vCPUs (AMD EPYC).", "Our DFT code, r²SCAN DFPT Γ-point phonons, permittivity and Born charges with their ground state (12 atoms, 96 k-points, further k-points of its own for the field's response): 1.7 min on 16 vCPUs (AMD EPYC).", "pydefect, finite-size charge corrections, 19 runs: 2 to 3 s each on 4 vCPUs, summing to 41 s.", "Its runs, timed or not, include those on the perfect crystal, and any on an element, but not those behind its hull of competing phases."]}}